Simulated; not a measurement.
{"film": "amorphous InGaZnO₄ of low density (4.75 g/cm³)", "defect": "one added H", "series": "Added H atoms in amorphous InGaZnO₄ of low density (4.75 g/cm³), from site to site", "method": "Plane-wave PAW DFT in our DFT code, at the one k-point (¼, ¼, ¼) and at the film's own fixed lattice. r²SCAN found the structures, with the middle of a smooth cutoff at 330 eV in the searches and then at 540 eV. HSE06, DD-PBE0 and HISS are single points at those structures, at 510 eV. DD-PBE0 has 1/ε∞ = 0.337 of exact exchange, by the film's calculated ε∞, and HISS is a double range-separated hybrid. An even number of electrons was relaxed without spin, and then tested for a lower magnetic state in r²SCAN, but in the hybrids only at saddles with a narrow gap. \"HSE06, relaxed\" is no single point, but has each structure converged again in HSE06. At each charge DFT relaxed starting structures about the site, and for a full shell that stayed there a learned potential proposed more. The lowest form at the site was taken, which needn't be the lowest in the cell. Where hops were searched, it then settled, step by step, into any lower minimum that it reaches with its electrons kept, either over less than 0.2 eV or, if that minimum is no hop away, by a way no higher than its lowest hop. Values are for the settled form unless they say otherwise. H was searched throughout one sphere, of radius 3.5 Å about an O, so its forms lie at different places. At +1 it's a hydroxyl. At −1 it was searched as H⁻ on metal, and separately as a hydroxyl beside two electrons that metals trap within 4.2 Å of the H, and a level takes the lower of those in each method unless it says otherwise. That second search mostly began by drawing two metals together as the O between them made way. It had no learned potential, hops or settling, so how fast its form arises is unknown, and charge 0 wasn't started from it. A formation energy has the Fermi level at the conduction edge, counts O from ½O₂ and H from ½H₂ at rest, and has Kumagai and Oba's correction for a charge's images. A level (q/q′) is the Fermi level at which those charges tie. Levels are counted from the same method's conduction edge in the perfect cell, with its atoms at rest, so a negative one is in the gap and a positive one in the band. That edge is at Γ, from a 2×2×2 mesh. Electrons that spread over more than a quarter of the atoms are the band's, and give no value. Atoms' shares and charges, lengths and harmonic wavenumbers are r²SCAN's. A free energy adds the ideal gas and three modes for each atom that comes or goes, and no other change in the film's vibrations or edges. To see whether the glass itself had relaxed, each full shell's form was undone, with any missing O put back in the best of up to 25 holes. A form one hop away wasn't, and may include such a gain. It's the end of one of the lowest few hops, and others may end lower. In, Ga and Zn count as bonded to O within 2.65, 2.35 and 2.5 Å, and to H within 2.45, 2.2 and 2.25. A bond to O is broken or made if it passes that by 0.15 Å on both sides. Coordinates are in Å from the O, the vacant site, the H or the middle of two H.", "film's_making": "The film is modelled by 8 cubic, periodic and stoichiometric cells of 168 atoms, with no surface and no hydrogen of their own. A learned potential cooled each from a melt, at 10 K/ps from 1,900 to 700 K, in a swollen box that it then released, which left it less dense, with wider voids. r²SCAN relaxed the cells to zero pressure, though a cube keeps a shear stress of about 1 GPa, and aged them: it put a vacancy (neutral, and +2) or a proton at each O, or a hydride beside each metal atom, relaxed, undid that and relaxed again, and kept any form that was over 0.04 eV lower with no O–O or metal–metal bond. A wider search can still find lower ones. A sputtered or ALD film isn't made so, and its structure may differ.", "known_errors": "At 34 sites r²SCAN's search was repeated with twice the effort and another seed. Of their 60 forms, 49 kept their energy within 0.05 eV. Seven came out lower, by up to 0.4 eV (about 30% of r²SCAN's gap), and four higher, by up to 0.75. Forms in five compositions were relaxed again in cells eight times as large, in r²SCAN at the lower cutoff and with no new search. Some bare vacancies then gave their electrons to the band, and fell by 0.4 to 1.5 eV (30% of r²SCAN's gap or more), so the small cell can hold forms that a film wouldn't. They were all three neutral ones whose filled level lay within 0.3 eV of the conduction edge, three of 13 from there to 0.7, and seven of nine at +1 within 0.6, but none of 13 deeper forms. With electrons kept at the defect, 39 levels moved by 0.05 eV (root mean square; 4% of that gap), and 81 formation energies by 0.06, but 20 others, in which more than five atoms move over 0.5 Å, by 0.18 (15%). At the same structures, 16 r²SCAN levels differed in VASP by 0.04 eV, and 40 formation energies by 0.07 (root mean squares; 3 and 5% of the gap). From each method's conduction edge, 29 levels lay on average 0.57 eV higher in r²SCAN than in the RPA with G₀W₀'s edge, and 0.40 higher in HSE06 (19 and 14% of G₀W₀'s gap). DD-PBE0's and HISS's differed from the RPA's by 2 and 5% of it (root mean squares), though their gaps are 17% wider. Those tests were made before the hydroxyl was searched at −1. With about twice the starts its energy stayed within 0.05 eV at 17 of 24 sites, fell at six, by up to 0.3 eV (about 25% of r²SCAN's gap), and rose at one, by 0.4. A site then also starts from the whole cell's other minima, which lowered about one in eight, by a median of 0.3 eV and up to 1.2. Others may be missed by as much. In cells eight times as large, 20 forms with two electrons trapped beside one H were relaxed again too. Five of the nine whose filled level lay over r²SCAN's conduction edge or within 0.3 eV of it gave them to the band, but none of 11 deeper ones. With their electrons kept, their levels moved by 0.05 eV (root mean square; 3% of r²SCAN's gap). With the hydroxyl, 13 r²SCAN levels differed in VASP by 0.02 eV (2% of the gap), and 11 lay on average 0.57 eV over the RPA's, HSE06's 0.36 over, DD-PBE0's 0.04 under and HISS's 0.06 over (19, 12, 1 and 2% of G₀W₀'s gap). The correction for images puts its whole charge at the H, which by a model of two point charges lowers its level by about 0.02 eV.", "lab_check": "We found no measured thermodynamic level or formation energy of this defect in an amorphous film, so those and their trends with composition are unchecked. r²SCAN and HSE06 make H a shallow donor in crystalline ZnO, In₂O₃ and β-Ga₂O₃, as H or muonium is observed to be, while DD-PBE0 and HISS put its (+1/−1) level 0.3 eV under β-Ga₂O₃'s conduction edge. In dense amorphous InGaZnO₄ each method makes the lowest H⁺ stabler than the lowest H⁻ up to the conduction edge, in all eight cells, and in HSE06 no neutral atom was stable at any of 58 sites, as measured carriers and muons imply. A hydroxyl beside two trapped electrons, which was searched after that check, is stabler than the cell's lowest H⁺ at the edge in one of them in DD-PBE0 and HISS, and in none in r²SCAN or HSE06. With no bar set, H⁻'s filled level there (at the 50 or so sites where it stood out from the valence band) was on average 27% shallower in HSE06 than a measured state that grows with H but may be OH's, and 3 to 6% deeper in HISS and DD-PBE0. Five of hydrogen's harmonic wavenumbers in crystalline ZnO and In₂O₃ were 5.3% from measured ones in r²SCAN (root mean square, with the stretches' anharmonicity taken out), which just misses our bar of 5%. HSE06's gap of amorphous InGaZnO₄ is 21% under measured ones, and DD-PBE0's and HISS's are 8 to 9% over.", "cell": {"atoms": "In24 Ga24 Zn24 O96", "side_Å": 13.98, "film's_density_g/cm³": 4.75}, "site": "cell 8, site 141, an O that was chosen at random, apart from its cell's others", "cell's_gap_eV": {"r²SCAN": 1.48, "HSE06": 2.58, "DD-PBE0": 4.12, "HISS": 3.45, "HSE06, relaxed": 2.63}, "calculated_static_permittivity_in_the_correction": 8.0, "charges": [{"charge": "+1", "starting_structures": "48, of which 14 went to another place or bonding", "hydrogen_is": "a hydroxyl", "hydrogen": [{"nearest_O_Å": 0.972, "next_O_Å": 2.34, "between_those_O_Å": 2.9, "nearest_O's_metals": "In at 2.20 Å (4 O), In at 2.25 Å (5 O), In at 2.34 Å (6 O)", "Bader_charge_e": 0.58}], "from_the_chosen_site_Å": 2.44, "film's_change": {"furthest_move": "O by 0.46 Å"}, "atoms_within_3.5_Å_xyz": "H 0.00 0.00 0.00; O 0.65 -0.29 0.66; O 0.09 2.25 -0.63; In 2.09 1.43 -0.03; In 1.08 -2.36 0.09; In 0.03 0.82 2.52; O -1.66 1.44 1.54; O -0.28 -2.30 -1.46; Zn -2.68 -0.11 1.07; O 2.44 0.11 -1.62; O -0.08 0.19 -3.20; Ga -1.16 2.95 0.52; O -2.28 -2.07 1.09; O 1.59 2.14 1.91; Zn -2.14 -2.46 -0.84", "H's_wavenumbers_cm⁻¹": [3650, 861, 760], "formation_energy_eV": {"r²SCAN": -0.12, "HSE06": 0.1, "DD-PBE0": 0.71, "HISS": 0.42, "HSE06, relaxed": 0.12}, "of_which_the_images'_correction_in_r²SCAN_eV": 0.16, "to_add_for_a_free_energy_eV": {"for its H, against 0.05 bar of H₂": {"100 °C": 0.44, "250 °C": 0.57}}}, {"charge": "0", "searched_without": "any start from the hydroxyl beside trapped electrons, which with one electron may be a form too, and the lowest", "starting_structures": "2, of which 2 gave electrons to the conduction band", "no_form": "r²SCAN found none here, and the hybrids weren't tried."}, {"charge": "−1", "searched_as": "H⁻ on metal", "starting_structures": "45, of which 10 went to another place or bonding and 2 gave electrons to the conduction band", "hydrogen_is": "H on metal", "hydrogen": [{"nearest_O_Å": 2.606, "its_metals": "Zn at 1.67 Å (3 O), In at 2.12 Å (4 O)", "Bader_charge_e": -0.46}], "from_the_chosen_site_Å": 2.98, "film's_change": {"furthest_move": "O by 1.00 Å", "move_over_0.5_Å": "2 O", "bonds_broken": "1 Zn–O"}, "atoms_within_3.5_Å_xyz": "H 0.00 0.00 0.00; Zn -0.42 -0.23 1.60; In -1.51 -0.08 -1.48; O -1.82 -1.82 -0.39; O -0.68 1.78 -1.83; Zn -0.16 -2.87 0.10; In 1.37 1.97 -1.61; O 1.91 -0.06 -2.21; O 0.35 1.29 2.63; O -2.33 -0.14 1.87; O 2.07 2.17 0.37; O -0.25 -2.27 2.00; O 1.74 -2.64 -0.46; Ga 0.80 2.75 1.56", "H's_wavenumbers_cm⁻¹": [1366, 858, 628], "highest_filled_Kohn–Sham_level_with_over_8%_on_H,_where_near_or_over_the_valence_edge_eV": {"r²SCAN": -1.23, "HSE06": -2.19, "DD-PBE0": -3.68, "HISS": -2.99, "HSE06, relaxed": -2.17}, "formation_energy_eV": {"r²SCAN": 1.08, "HSE06": 1.03, "DD-PBE0": 0.43, "HISS": 0.77, "HSE06, relaxed": 0.99}, "of_which_the_images'_correction_in_r²SCAN_eV": 0.17, "a_lower_form_one_hop_away": {"hop": "H moves among the metals", "barrier_in_r²SCAN_eV": 0.39, "formation_energy_eV": {"r²SCAN": 0.89, "HSE06": 0.75, "DD-PBE0": 0.15, "HISS": 0.54, "HSE06, relaxed": 0.71}}, "to_add_for_a_free_energy_eV": {"for its H, against 0.05 bar of H₂": {"100 °C": 0.29}}}, {"charge": "−1", "searched_as": "a hydroxyl beside two trapped electrons", "starting_structures": "100, of which 16 went to another place or bonding, 23 gave electrons to the conduction band and 6 trapped their charge elsewhere in the film", "hydrogen_is": "a hydroxyl", "hydrogen": [{"nearest_O_Å": 0.977, "next_O_Å": 1.97, "between_those_O_Å": 2.92, "nearest_O's_metals": "In at 2.08 Å (4 O), In at 2.18 Å (6 O)", "Bader_charge_e": 0.61}], "trapped_electrons": {"of_the_highest_filled_level": "In with 3 O has 30% (and gains 0.89 e), Zn with 3 O has 16% (and gains 0.22 e)", "closest_of_those_metals": "In–Zn at 2.76 Å, against 5.42 in the perfect film"}, "from_the_chosen_site_Å": 3.0, "film's_change": {"furthest_move": "In by 2.07 Å", "move_over_0.5_Å": "1 In and 1 Zn", "bonds_broken": "2 In–O"}, "atoms_within_3.5_Å_xyz": "H 0.00 0.00 0.00; O 0.84 -0.38 -0.33; O -1.59 1.13 0.30; O -0.90 -0.99 2.23; In 1.86 1.29 -1.29; Zn -2.69 -0.31 -0.23; In 0.90 -2.26 -1.22; O 1.74 2.29 0.49; O -0.03 2.17 -1.95; Ga -1.26 2.68 -0.68; Ga 0.83 -0.85 2.90; In -1.45 1.18 2.53; O 0.69 1.00 3.08; O -2.42 -2.28 -0.31; O 0.14 -3.48 0.24", "H's_wavenumbers_cm⁻¹": [3494, 996, 661], "trapped_electrons'_Kohn–Sham_level_eV": {"r²SCAN": -1.0, "HSE06": -1.67, "DD-PBE0": -2.98, "HISS": -2.18, "HSE06, relaxed": -1.69}, "formation_energy_eV": {"r²SCAN": 0.02, "HSE06": -0.31, "DD-PBE0": -0.76, "HISS": -0.34, "HSE06, relaxed": -0.34}, "of_which_the_images'_correction_in_r²SCAN_eV": 0.14, "to_add_for_a_free_energy_eV": {"for its H, against 0.05 bar of H₂": {"100 °C": 0.44}}, "relaxed_at_+1,_in_r²SCAN_at_the_lower_cutoff": {"over_the_form_given_at_+1_eV": 0.0, "film's_furthest_atom_from_its_first_place_Å": 0.46}}], "level_(+1/−1)_from_the_conduction_edge_eV": {"r²SCAN": 0.07, "HSE06": -0.2, "DD-PBE0": -0.74, "HISS": -0.38, "HSE06, relaxed": -0.23}, "that_level_with_each_form_at_−1_eV": {"searched as H⁻ on metal": {"r²SCAN": 0.6, "HSE06": 0.47, "DD-PBE0": -0.14, "HISS": 0.17, "HSE06, relaxed": 0.43}, "searched as a hydroxyl beside two trapped electrons": {"r²SCAN": 0.07, "HSE06": -0.2, "DD-PBE0": -0.74, "HISS": -0.38, "HSE06, relaxed": -0.23}}, "that_level_with_the_lower_forms_one_hop_away_eV": {"r²SCAN": 0.07, "HSE06": -0.2, "DD-PBE0": -0.74, "HISS": -0.38, "HSE06, relaxed": -0.23}, "stable_charge_at_the_conduction_edge,_before_any_hop": {"r²SCAN": "+1", "HSE06": "−1", "DD-PBE0": "−1", "HISS": "−1", "HSE06, relaxed": "−1"}, "those_methods_agree_on_it": false, "note_on_the_runs": "A run of rough relaxations has up to four, with the time of all and the steps of the longest.", "run_times": ["rough r²SCAN relaxations of a search, in our DFT code, 30 runs (168 to 169 atoms): 61 to 783 s each on 8 vCPUs (AMD EPYC).", "relaxations with a learned potential, and not DFT, 2 runs (169 atoms): 6 to 8 s each on one shared H100.", "r²SCAN relaxation and single point, in our DFT code, 4 runs (168 to 169 atoms): 263 to 342 s each on 8 vCPUs (AMD EPYC, Intel Xeon).", "single points in HSE06, DD-PBE0, HISS, with the search for lower states, in our DFT code, 3 runs (168 to 169 atoms): 50 to 59 s each on one H200.", "HSE06 relaxation and single point, in our DFT code, 3 runs (168 to 169 atoms): 23 to 36 s each on one H200.", "r²SCAN force constants by finite differences, in our DFT code, 3 runs (169 atoms): 356 to 1,382 s each on 8 vCPUs (AMD EPYC, Intel Xeon).", "the molecule H₂ in each method, in our DFT code (2 atoms): 55 s on one H200.", "rough r²SCAN relaxations of a search, in our DFT code, 27 runs (168 to 169 atoms): 518 to 3,674 s each on 4 vCPUs (AMD EPYC, Intel Xeon).", "single points in HSE06, DD-PBE0, HISS, with the search for lower states, in our DFT code (169 atoms): 55 s on one H100.", "HSE06 relaxation and single point, in our DFT code (169 atoms): 31 s on one H100.", "single points in r²SCAN, HSE06, DD-PBE0, HISS, with the search for lower states, in our DFT code (168 atoms): 151 s on one H200.", "single points in HSE06, with the search for lower states, in our DFT code (168 atoms): 49 s on one H200."]}